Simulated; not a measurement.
{"formula": "La2YIr", "space_group": "Pnma", "property": "magnetic moments under pressure", "method": {"name": "r²SCAN, from cells of slightly less and more volume with the shape and atoms relaxed, at 0 K", "program": "dft", "known_error": "In our tests of r²SCAN on three strongly magnetic metals, the net moment's fall with pressure was within 12% of the measured one in two of them, but three times too small in YFe₂, and in 29 crystals whose d ln m/d ln V was 1 or more, another meta-GGA found no magnetic order in half, and typically differed by a factor of two in the rest."}, "notes": ["The values leave out spin–orbit coupling."], "caution": "Some of these results are doubtful; see the notes after them.", "values": {"log_moment_slope_with_log_volume": 3.11, "hydrostatic_bulk_modulus_GPa": 41.7}, "structure": {"cell": {"a": 7.351, "b": 10.244, "c": 6.459}, "sites": [["La", "8d", 0.1703, 0.0696, 0.1779], ["Y", "4c", 0.0425, 0.25, 0.6602], ["Ir", "4c", 0.376, 0.25, 0.4432]], "relaxed_in": "r²SCAN", "starting_structure": "a calculated one from the Alexandria database"}, "ground_state": {"method": "r²SCAN", "program": "dft", "energy_above_hull_meV_per_atom": 29, "magnetic_order": "ferromagnetic", "kind_of_order_is_decided_in_this_method": false}, "notes_on_the_results": {"notes": ["With 2% less and more volume (steps of 0.02 in ln V), and the shape and atoms relaxed, in the same magnetic order, the pressure changes by +0.87 and −0.80 GPa, which is a bulk modulus of 41.7 GPa. Each 1% of volume changes a by 0.13%, b by 0.43% and c by 0.44%.", "The integral of the spin density's size, which is 0.18 μB per atom, changes by −6.68% when squeezed and by +5.78% when stretched, so d ln m/d ln V is 3.11. The net moment changes by −0.026 and +0.024 μB per formula unit.", "Its elastic constants didn't settle whether the structure is mechanically stable, and these results are for it with its symmetry kept.", "The remaining notes are on the crystal's structure and ground state.", "The magnetic order is undecided, since a rougher run with opposed spins, which are slight within the atomic spheres, ended near or below parallel spins and wasn't followed up. DFT often gives a metal weak moments that the real one lacks, so this one's may not be real."]}, "run_times": {"this_property": ["r²SCAN relaxation in a fixed cell, 6 runs (16 atoms, 200 k-points, spin-polarised): from 75 s (3 steps) to 5.3 min (5 steps) on 16 vCPUs, summing to 21 min."]}}